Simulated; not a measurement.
{"material": "amorphous SiO₂/largely crystalline HfO₂ with an oxide layer of Li, at 10.9×10¹⁴ cations/cm²", "family": "thinner and thicker dipole layers between amorphous silica and largely crystalline hafnia", "design": {"dopant": "Li", "codopant": null, "share": 50, "cations": 12}, "added_cations_1e14_per_cm2": {"Li": 10.88}, "method": "Learned potentials made this structure. NEP89 quenched the two films, and PET-MAD relaxed them, and then, with every mass set to 25 u, melted the middle of the stack at 5000 K, held it at 3200 K for 4.5 ps, cooled it to 1400 K in 9 ps and then to 100 K, and relaxed it. r²SCAN at 500 eV (PAW, Γ point, dipole correction) then relaxed it for up to 12 steps, towards 0.12 eV/Å. Atoms tagged 0 stayed where the potentials put them, and those tagged 2 moved as one body. The undoped stacks' and crystalline oxides' values were calculated beforehand in the DFT code, with the same PAW files. A threshold shift is the vacuum step of a blank, which is the same stack with a layer of HfO₂, less this stack's. The blank's layer has as many cations as this one. What HSE06 adds to the blank is taken from a blank with eight. No cell was tested for whether bonds still join the silica to the hafnia.", "check_against_measurements": "At this dose the method failed its check. With La, Al and Y, mean shifts from the blank were 0.37 V off, where predicting no shift gives 0.29, though the three came out in the measured order. From the stack with no layer, which wasn't the check's zero, they were 0.20 V off. The measured values were interpolated or scaled from other doses, and the other elements and quantities are unchecked at this one. No measured shift was compared for Li.", "limits": "There is no silicon channel, gate metal or fixed charge, and the layer was put at the interface by hand. The potentials have no explicit long-range electrostatics. PET-MAD's energies favour large dipoles more than r²SCAN's do, so it probably exaggerates differences between layers. The slab's free faces can set its gap. The melt's height is fixed by an assumed volume for each oxide, which the added thickness mostly repeats.", "note": "This is one small glass. Its step scatters from glass to glass by 0.6 to 1.2 V, depending on the layer, so only the mean of many is a prediction. A state's shares are as the DFT code divides it among the atoms, and another division would give other shares.", "zero_of_the_shifts": "The blank only adds HfO₂ to HfO₂, which should shift nothing, yet its vacuum step lies 0.41 ± 0.05 V from that of the stack with no layer, for an unknown cause. So the zero of these shifts is unsure by about that much, and those from the blank were mostly more negative than the measured ones.", "threshold_shift_of_all_cells_V": {"mean": -1.073, "standard_error": 0.085, "cells": 125, "mean_from_the_stack_with_no_layer": -0.671}, "r2SCAN": {"vacuum_step_hafnia_less_silica_eV": -0.025, "slab_gap_eV": 3.932, "highest_filled_state_shares": {"Si": 0.02, "O": 0.93, "Hf": 0.01, "Li": 0.03}, "lowest_empty_state_shares": {"Si": 0.3, "O": 0.67, "Hf": 0.0, "Li": 0.03}, "threshold_shift_V": -1.818, "largest_force_left_eV_per_angstrom": 0.112, "dopants": {"Li": {"effective_coordination_number": 3.13, "oxygen_bond_angstrom": 1.979, "share_of_its_oxygens_on_Si": 0.77, "share_of_its_oxygens_on_Hf": 0.5}}, "Si_O_Si_bridges": 39, "oxygens_on_one_Si": 18, "O_O_bonds": 0}, "structure_from_the_learned_potentials": {"cell_angstrom": [10.5, 10.5, 28.0], "elements": "Si O O O O Si O Si O O O O O O O O Si O O O O Si Si O Si Si Si Si O O O O O O O O O Si O O O Si Si O O O Si O Si Si Si Si O O Si O O O O O O O Si Si O O Si Si O Si O O Hf O O O Hf O O Hf O Hf Hf Hf O O O Hf Hf Hf O O O O O O O O O O O Hf O Hf Hf O O O Hf Hf O Hf O Hf O O O O O Hf Hf O O O O O Hf O O O O Hf Hf O Hf O O O O O O O Hf Hf O Li Li O Li O Li Li Li Li Li O O O Li Li Li Li", "tags": "111110011001101000000000011101110111111111001001100110110110101100000001212111111121211212121212122122221121111111212222212221112212211122221222111111111111111111", "positions_angstrom": [[2.585, 9.692, 11.108], [5.564, 3.654, 10.933], [3.027, 1.014, 17.156], [2.519, 8.046, 10.975], [3.942, 10.374, 10.455], [8.188, 0.898, 6.917], [1.486, 5.811, 5.268], [2.652, 0.962, 15.532], [1.663, 5.882, 12.38], [5.612, 6.841, 7.264], [10.018, 4.666, 8.527], [7.724, 4.779, 11.798], [10.109, 3.779, 11.198], [2.063, 1.444, 7.888], [8.927, 8.958, 10.444], [3.98, 1.221, 5.939], [5.26, 0.381, 6.51], [0.76, 6.857, 7.583], [5.217, 0.581, 8.11], [10.128, 4.132, 6.021], [8.543, 2.496, 7.243], [6.962, 6.324, 8.063], [1.515, 7.2, 6.177], [6.756, 0.891, 6.105], [4.861, 9.972, 9.219], [2.463, 6.416, 11.1], [9.286, 2.44, 10.563], [6.936, 7.909, 14.051], [9.312, 0.175, 5.942], [3.829, 1.691, 14.692], [4.977, 4.742, 13.345], [3.193, 3.201, 11.966], [3.102, 7.544, 6.391], [10.218, 8.446, 12.926], [5.637, 0.796, 13.043], [2.43, 9.851, 15.409], [6.316, 9.524, 9.887], [0.172, 2.744, 15.808], [1.444, 10.13, 9.972], [10.362, 1.675, 9.494], [6.648, 5.497, 9.417], [4.37, 4.272, 11.926], [1.259, 4.335, 5.981], [4.125, 8.691, 8.526], [1.612, 5.862, 9.794], [7.865, 5.227, 7.197], [2.407, 1.551, 6.258], [7.632, 7.857, 12.533], [9.34, 5.098, 11.906], [0.943, 5.465, 8.404], [9.067, 4.085, 7.276], [7.781, 9.149, 9.272], [6.071, 7.898, 16.847], [0.387, 9.993, 7.807], [9.115, 7.995, 11.88], [1.197, 1.601, 15.229], [1.448, 0.438, 5.562], [8.001, 3.179, 9.775], [2.363, 10.326, 12.511], [7.754, 7.709, 8.496], [0.894, 4.129, 15.442], [8.077, 10.421, 8.262], [6.951, 4.261, 10.438], [5.444, 1.183, 14.555], [0.643, 8.482, 5.624], [5.111, 9.277, 6.185], [0.287, 9.986, 6.184], [4.492, 8.036, 7.069], [2.027, 2.975, 5.524], [0.948, 0.635, 8.808], [1.867, 4.512, 7.484], [1.263, 7.765, 18.195], [8.487, 9.781, 21.194], [6.464, 2.404, 14.971], [4.606, 9.774, 22.68], [8.079, 0.961, 17.155], [9.542, 1.022, 18.526], [0.589, 7.011, 15.772], [5.539, 0.078, 15.772], [2.316, 6.216, 17.051], [7.669, 9.16, 14.826], [4.912, 7.891, 18.562], [0.652, 1.019, 22.291], [2.188, 9.437, 17.458], [7.372, 1.032, 20.91], [6.148, 4.625, 16.687], [8.634, 8.081, 17.016], [5.904, 1.027, 22.304], [7.363, 6.278, 16.971], [3.244, 6.265, 21.2], [3.354, 9.748, 19.074], [1.797, 9.767, 22.718], [7.463, 6.551, 14.891], [4.606, 6.268, 22.681], [3.566, 6.265, 18.998], [1.799, 6.264, 22.718], [9.165, 2.55, 15.287], [7.052, 6.28, 22.732], [1.802, 2.766, 22.717], [6.114, 6.204, 18.685], [4.656, 4.524, 20.716], [0.654, 8.017, 22.295], [4.652, 1.022, 20.719], [0.654, 4.517, 22.294], [0.984, 5.777, 14.328], [2.878, 5.99, 15.032], [4.609, 2.776, 22.673], [5.91, 2.51, 18.067], [7.413, 2.938, 16.616], [9.868, 8.166, 18.572], [8.932, 6.313, 18.972], [4.605, 1.056, 18.576], [3.505, 4.503, 17.06], [9.841, 4.484, 18.573], [9.899, 1.031, 20.707], [3.554, 2.794, 19.14], [9.904, 8.026, 20.711], [4.657, 8.017, 20.722], [9.857, 9.78, 22.665], [5.903, 4.527, 22.306], [8.49, 6.28, 21.2], [3.541, 7.959, 17.013], [7.374, 8.028, 20.914], [7.052, 2.778, 22.726], [7.049, 9.778, 22.723], [8.657, 9.754, 19.131], [4.866, 4.466, 18.45], [5.824, 9.884, 18.428], [2.126, 1.017, 20.903], [9.858, 6.275, 22.673], [8.686, 2.816, 19.1], [8.488, 2.781, 21.195], [3.242, 9.768, 21.201], [0.174, 2.551, 17.478], [7.117, 9.654, 16.733], [0.33, 10.119, 17.846], [9.901, 4.529, 20.71], [2.13, 8.015, 20.91], [7.374, 4.534, 20.915], [2.126, 4.516, 20.904], [1.118, 5.009, 18.16], [9.86, 2.777, 22.667], [5.905, 8.024, 22.308], [3.242, 2.768, 21.196], [9.528, 6.543, 11.152], [3.69, 1.385, 12.501], [1.176, 9.482, 13.633], [3.91, 5.708, 11.135], [4.421, 8.752, 15.325], [8.654, 4.603, 16.956], [6.796, 5.094, 13.649], [8.526, 1.998, 13.606], [2.175, 3.331, 17.888], [0.362, 8.498, 9.44], [9.42, 7.961, 15.178], [5.358, 7.924, 13.961], [8.683, 1.542, 11.724], [9.721, 5.147, 13.437], [1.519, 3.806, 11.762], [6.957, 0.57, 11.833], [4.154, 4.436, 15.165], [4.26, 6.478, 13.747]]}, "structure_after_r2SCAN": {"cell_angstrom": [10.5, 10.5, 28.0], "elements": "Si O O O O Si O Si O O O O O O O O Si O O O O Si Si O Si Si Si Si O O O O O O O O O Si O O O Si Si O O O Si O Si Si Si Si O O Si O O O O O O O Si Si O O Si Si O Si O O Hf O O O Hf O O Hf O Hf Hf Hf O O O Hf Hf Hf O O O O O O O O O O O Hf O Hf Hf O O O Hf Hf O Hf O Hf O O O O O Hf Hf O O O O O Hf O O O O Hf Hf O Hf O O O O O O O Hf Hf O Li Li O Li O Li Li Li Li Li O O O Li Li Li Li", "tags": "111110011001101000000000011101110111111111001001100110110110101100000001212111111121211212121212122122221121111111212222212221112212211122221222111111111111111111", "positions_angstrom": [[2.588, 9.701, 11.075], [5.546, 3.622, 10.841], [3.002, 1.154, 16.85], [2.565, 8.063, 10.954], [3.93, 10.414, 10.426], [8.188, 0.898, 6.917], [1.486, 5.811, 5.268], [2.631, 1.066, 15.232], [1.669, 5.868, 12.268], [5.612, 6.841, 7.264], [10.018, 4.666, 8.527], [7.696, 4.776, 11.741], [10.079, 3.772, 11.172], [2.063, 1.444, 7.888], [8.997, 8.975, 10.356], [3.98, 1.221, 5.939], [5.26, 0.381, 6.51], [0.76, 6.857, 7.583], [5.217, 0.581, 8.11], [10.128, 4.132, 6.021], [8.543, 2.496, 7.243], [6.962, 6.324, 8.063], [1.515, 7.2, 6.177], [6.756, 0.891, 6.105], [4.861, 9.972, 9.219], [2.5, 6.434, 11.034], [9.268, 2.435, 10.524], [6.876, 8.002, 13.806], [9.312, 0.175, 5.942], [3.826, 1.801, 14.418], [4.939, 4.763, 13.219], [3.159, 3.231, 11.801], [3.102, 7.544, 6.391], [10.211, 8.384, 12.85], [5.615, 0.87, 12.805], [2.406, 9.952, 15.144], [6.325, 9.532, 9.883], [0.174, 2.839, 15.499], [1.447, 10.11, 9.942], [10.354, 1.677, 9.463], [6.624, 5.496, 9.395], [4.351, 4.282, 11.801], [1.259, 4.335, 5.981], [4.125, 8.691, 8.526], [1.64, 5.893, 9.75], [7.865, 5.227, 7.197], [2.407, 1.551, 6.258], [7.603, 7.913, 12.306], [9.307, 5.115, 11.828], [0.943, 5.465, 8.404], [9.067, 4.085, 7.276], [7.786, 9.15, 9.254], [6.079, 8.019, 16.574], [0.387, 9.993, 7.807], [9.122, 7.98, 11.759], [1.182, 1.696, 14.891], [1.448, 0.438, 5.562], [7.998, 3.186, 9.719], [2.343, 10.371, 12.452], [7.754, 7.709, 8.496], [0.931, 4.216, 15.176], [8.077, 10.421, 8.262], [6.935, 4.247, 10.387], [5.434, 1.288, 14.312], [0.643, 8.482, 5.624], [5.111, 9.277, 6.185], [0.287, 9.986, 6.184], [4.492, 8.036, 7.069], [2.027, 2.975, 5.524], [0.948, 0.635, 8.808], [1.867, 4.512, 7.484], [1.302, 7.911, 17.997], [8.497, 9.911, 20.877], [6.502, 2.482, 14.69], [4.616, 9.904, 22.364], [8.086, 1.077, 16.845], [9.541, 1.133, 18.218], [0.546, 7.152, 15.642], [5.507, 0.2, 15.539], [2.335, 6.354, 16.854], [7.602, 9.29, 14.53], [4.922, 8.027, 18.271], [0.663, 1.149, 21.974], [2.183, 9.562, 17.19], [7.382, 1.162, 20.594], [6.178, 4.734, 16.408], [8.631, 8.223, 16.697], [5.914, 1.157, 21.988], [7.378, 6.4, 16.726], [3.254, 6.395, 20.883], [3.359, 9.904, 18.774], [1.808, 9.897, 22.402], [7.409, 6.664, 14.643], [4.617, 6.398, 22.365], [3.57, 6.396, 18.702], [1.809, 6.394, 22.402], [9.165, 2.665, 14.987], [7.062, 6.41, 22.416], [1.812, 2.896, 22.401], [6.114, 6.324, 18.407], [4.667, 4.654, 20.4], [0.665, 8.147, 21.979], [4.663, 1.152, 20.402], [0.664, 4.647, 21.978], [0.936, 5.935, 14.186], [2.842, 6.157, 14.829], [4.62, 2.906, 22.357], [5.919, 2.622, 17.769], [7.446, 3.062, 16.341], [9.879, 8.293, 18.246], [8.925, 6.439, 18.638], [4.603, 1.181, 18.262], [3.524, 4.626, 16.787], [9.845, 4.609, 18.262], [9.91, 1.161, 20.39], [3.561, 2.914, 18.827], [9.914, 8.156, 20.395], [4.667, 8.146, 20.405], [9.867, 9.91, 22.348], [5.913, 4.657, 21.99], [8.5, 6.41, 20.883], [3.551, 8.11, 16.739], [7.385, 8.158, 20.598], [7.063, 2.908, 22.41], [7.059, 9.908, 22.407], [8.65, 9.872, 18.811], [4.891, 4.566, 18.153], [5.832, 10.008, 18.155], [2.136, 1.147, 20.586], [9.868, 6.405, 22.356], [8.681, 2.943, 18.765], [8.498, 2.911, 20.879], [3.253, 9.898, 20.885], [0.174, 2.644, 17.163], [7.12, 9.769, 16.474], [0.313, 10.224, 17.531], [9.911, 4.659, 20.394], [2.14, 8.146, 20.593], [7.384, 4.664, 20.599], [2.136, 4.646, 20.588], [1.139, 5.095, 17.904], [9.87, 2.907, 22.35], [5.916, 8.154, 21.992], [3.252, 2.898, 20.88], [9.507, 6.532, 11.017], [3.702, 1.427, 12.297], [1.114, 9.566, 13.556], [3.946, 5.733, 11.016], [4.373, 8.877, 15.047], [8.683, 4.735, 16.634], [6.753, 5.107, 13.566], [8.292, 1.992, 13.476], [2.19, 3.445, 17.559], [0.323, 8.51, 9.36], [9.397, 8.103, 14.883], [5.301, 8.028, 13.679], [8.638, 1.506, 11.637], [9.668, 5.279, 13.347], [1.475, 3.836, 11.79], [6.961, 0.492, 11.679], [4.088, 4.535, 14.95], [4.25, 6.543, 13.573]]}, "run_times": ["melt and quench of 2 cells with the learned potential PET-MAD, 64 runs (162 atoms): 2,382 to 5,534 s each on 4 vCPUs (AMD EPYC, Intel Xeon).", "r²SCAN relaxation, 125 runs (162 atoms): 84 to 815 s each on 16 vCPUs (AMD EPYC, Intel Xeon).", "HSE06 single point, 4 runs (162 atoms): 413 to 590 s each on 16 vCPUs (AMD EPYC)."]}